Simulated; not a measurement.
{"material": "amorphous Zn₀.₆Ta₀.₄O₁.₆ on GaN", "family": "amorphous insulators on GaN and silicon carbide", "design": {"channel": "GaN", "host": "Zn", "guest": "Ta", "share": 0.4, "nitrogen": 0}, "what": "one cell of amorphous Zn₀.₆Ta₀.₄O₁.₆", "formula": "Ta18Zn27O72", "method": "Quenched from the melt with the learned potential PET-MAD, which also gave the vibrations, and relaxed with its cell in r²SCAN (our DFT code). The gap with vibrations is from one snapshot, so its difference from the gap at rest is noisy. A gap is at Γ. It passes over one filled level for every 20 anions, and up to as many empty ones that are spread over fewer than ten atoms. The optical permittivity is from r²SCAN in VASP.", "check_against_measurements": {"summary": "Barriers for holes were compared with 18 photoemission values from three groups, mostly of simple oxides on GaN. A change of insulator within one group's values was 0.63 eV off, against 1.03 eV for predicting no change, but among the metal oxides alone it was hardly better than predicting no change. Barriers for electrons failed the same check (1.6 eV off, no better than no change), and oxynitrides, the interface's own dipole and the other properties are unchecked.", "properties": {"barrier for holes": {"bar": "missed, with an error in a change of 0.63 eV, where 0.5 was allowed and predicting no change gives 1.03", "least_change_taken_as_resolved": "0.65 eV"}}, "failed": {"barrier for electrons": "an error in a change of 1.63 eV, against a bar of 0.50 and 1.60 for predicting no change"}}, "known_limit": "Against 12 measured cases on GaN and SiC, ten of this method's conduction edges were within about 0.8 eV, as often high as low. MgO's was about 3 eV too low, and that of an oxide of Al and Ti 1.5 eV too high. So a change in the barrier for electrons between insulators was no better than predicting none.", "caveats": ["By our own rule, a cell is partly crystallised if its cations' strongest Bragg peak is over half a perfect crystal's. Glassy ones have 0.15 to 0.4 of it, and some lie between.", "The hybrid's gaps of these glasses can miss those of real films by about 2 eV either way. Silica's is 9.9 eV against a measured 8.9 (Afanas'ev and Stesmans, 2000), and MgO's barriers on GaN are 2.3 eV for holes and 0.1 for electrons, against a measured 1.2 and 2.8 (Supardan and colleagues, 2019)."], "quench_ps": 15.3, "partly_crystallised": false, "density_g_cm3": 6.557, "optical_permittivity_zz": 3.914, "gap_ev": {"r2scan": 3.504, "hse06": 4.704, "dielectric_dependent_pbe0": 5.506, "dielectric_dependent_pbe0_with_vibrations": 5.226}, "cations": {"Ta": {"anions_around": 5.778, "median_bond_angstrom": 1.957}, "Zn": {"anions_around": 4.074, "median_bond_angstrom": 1.982}}, "largest_force_left_ev_angstrom": 0.043, "structure_from_learned_potential": {"lattice_angstrom": [[11.584, 0.0, 0.0], [0.0, 11.584, 0.0], [0.0, 0.0, 11.584]], "sites_fractional": [["O", 0.5508, 0.4474, 0.1752], ["Ta", 0.136, 0.1212, 0.2719], ["O", 0.8533, 0.3337, 0.1802], ["O", 0.55, 0.4183, 0.7833], ["Ta", 0.5086, 0.9683, 0.5838], ["O", 0.7598, 0.7699, 0.8287], ["Ta", 0.7734, 0.6402, 0.695], ["O", 0.1955, 0.2636, 0.3314], ["O", 0.3522, 0.6862, 0.5222], ["Ta", 0.0785, 0.6707, 0.8153], ["O", 0.7356, 0.5412, 0.8435], ["O", 0.015, 0.1552, 0.3895], ["O", 0.5822, 0.7915, 0.1323], ["O", 0.1539, 0.7509, 0.1944], ["O", 0.8064, 0.0851, 0.2406], ["O", 0.8091, 0.9888, 0.446], ["O", 0.9564, 0.0099, 0.8468], ["O", 0.9644, 0.5884, 0.2076], ["Zn", 0.8301, 0.1568, 0.8115], ["Zn", 0.5987, 0.8269, 0.7857], ["O", 0.4387, 0.3457, 0.3359], ["O", 0.2621, 0.0818, 0.1541], ["O", 0.1045, 0.3935, 0.0789], ["O", 0.2373, 0.7209, 0.8317], ["O", 0.977, 0.2373, 0.5919], ["Ta", 0.3042, 0.173, 0.7008], ["Zn", 0.0826, 0.8245, 0.0628], ["O", 0.1503, 0.631, 0.6578], ["Ta", 0.9014, 0.0903, 0.5445], ["Ta", 0.9627, 0.0555, 0.0028], ["O", 0.8212, 0.7748, 0.6124], ["Zn", 0.9484, 0.4272, 0.7233], ["O", 0.0565, 0.4362, 0.5971], ["Ta", 0.2626, 0.0694, 0.9807], ["Zn", 0.5227, 0.6797, 0.5285], ["O", 0.0394, 0.684, 0.9784], ["O", 0.3955, 0.9835, 0.9749], ["Zn", 0.8388, 0.8164, 0.4541], ["O", 0.1509, 0.6412, 0.4039], ["Zn", 0.6876, 0.677, 0.9589], ["O", 0.1015, 0.4704, 0.8453], ["O", 0.3637, 0.5507, 0.7089], ["O", 0.8236, 0.055, 0.6794], ["Zn", 0.3502, 0.9944, 0.2754], ["O", 0.2316, 0.3059, 0.7626], ["Zn", 0.7535, 0.6488, 0.2573], ["O", 0.2676, 0.2353, 0.9795], ["Zn", 0.836, 0.4871, 0.4369], ["O", 0.2402, 0.4, 0.4905], ["Zn", 0.0969, 0.9591, 0.7404], ["Zn", 0.4967, 0.5892, 0.8018], ["O", 0.4108, 0.2706, 0.5912], ["O", 0.5928, 0.9894, 0.2859], ["O", 0.5308, 0.178, 0.0472], ["O", 0.2055, 0.1878, 0.5478], ["Zn", 0.7498, 0.2057, 0.1196], ["Zn", 0.4685, 0.4262, 0.6364], ["O", 0.0192, 0.8116, 0.773], ["O", 0.9832, 0.3891, 0.3785], ["O", 0.6923, 0.3576, 0.0084], ["O", 0.5142, 0.4951, 0.4923], ["O", 0.6155, 0.9616, 0.9347], ["Zn", 0.5039, 0.8512, 0.0021], ["Zn", 0.2145, 0.4658, 0.6993], ["O", 0.5472, 0.8491, 0.477], ["O", 0.841, 0.3273, 0.7928], ["O", 0.6386, 0.226, 0.2673], ["Zn", 0.7231, 0.4425, 0.1535], ["O", 0.1835, 0.9887, 0.3517], ["O", 0.8187, 0.1248, 0.993], ["Ta", 0.6857, 0.1073, 0.3669], ["Zn", 0.858, 0.8888, 0.7561], ["Ta", 0.6943, 0.3803, 0.8529], ["O", 0.0339, 0.0028, 0.5807], ["O", 0.7958, 0.5143, 0.5954], ["O", 0.9229, 0.6415, 0.4309], ["O", 0.7472, 0.8057, 0.3031], ["O", 0.7126, 0.5009, 0.3243], ["O", 0.9373, 0.599, 0.7508], ["Ta", 0.3002, 0.7392, 0.6712], ["Zn", 0.9133, 0.6236, 0.049], ["Ta", 0.5691, 0.8292, 0.2863], ["Zn", 0.3015, 0.7112, 0.2582], ["O", 0.427, 0.1509, 0.8064], ["O", 0.5823, 0.0866, 0.4968], ["O", 0.7602, 0.6063, 0.0898], ["Zn", 0.0357, 0.6009, 0.5451], ["O", 0.9726, 0.8433, 0.3304], ["O", 0.2088, 0.8633, 0.6293], ["O", 0.0321, 0.1246, 0.1492], ["O", 0.5334, 0.7137, 0.9042], ["O", 0.0349, 0.2116, 0.9278], ["O", 0.793, 0.2065, 0.4546], ["O", 0.6602, 0.2026, 0.8343], ["Ta", 0.5212, 0.5069, 0.327], ["Ta", 0.1372, 0.3316, 0.9375], ["Ta", 0.5524, 0.1053, 0.907], ["Zn", 0.8576, 0.9282, 0.2357], ["O", 0.5658, 0.669, 0.3451], ["O", 0.6082, 0.657, 0.6726], ["O", 0.6001, 0.9786, 0.7109], ["O", 0.3695, 0.568, 0.2967], ["O", 0.3796, 0.1213, 0.3733], ["O", 0.9321, 0.9126, 0.0817], ["O", 0.399, 0.8417, 0.2715], ["Ta", 0.0833, 0.3088, 0.4894], ["Ta", 0.3447, 0.2612, 0.4362], ["O", 0.2157, 0.0688, 0.8033], ["O", 0.4381, 0.8247, 0.6914], ["Ta", 0.0378, 0.6982, 0.3062], ["Zn", 0.8837, 0.2412, 0.3134], ["Zn", 0.1935, 0.9895, 0.5182], ["Zn", 0.5124, 0.2849, 0.1734], ["Zn", 0.2884, 0.5522, 0.4498], ["Zn", 0.9975, 0.4183, 0.2012], ["O", 0.1348, 0.9706, 0.9945], ["O", 0.3583, 0.0361, 0.6007]]}, "structure_after_r2scan": {"lattice_angstrom": [[12.016, 0.01, 0.073], [0.01, 11.379, 0.195], [0.073, 0.195, 11.438]], "sites_fractional": [["O", 0.554, 0.454, 0.1771], ["Ta", 0.1375, 0.1208, 0.2658], ["O", 0.8597, 0.3445, 0.1812], ["O", 0.5455, 0.4167, 0.7928], ["Ta", 0.5082, 0.9685, 0.5996], ["O", 0.767, 0.7646, 0.8344], ["Ta", 0.7732, 0.638, 0.7015], ["O", 0.2008, 0.2583, 0.3332], ["O", 0.3488, 0.685, 0.5155], ["Ta", 0.078, 0.6557, 0.8073], ["O", 0.7306, 0.5315, 0.8506], ["O", 0.0191, 0.1503, 0.3867], ["O", 0.5918, 0.7686, 0.1516], ["O", 0.1618, 0.7578, 0.1947], ["O", 0.7996, 0.1012, 0.2374], ["O", 0.8139, 0.9897, 0.444], ["O", 0.9752, 0.9919, 0.8431], ["O", 0.9747, 0.5993, 0.198], ["Zn", 0.8035, 0.1469, 0.8083], ["Zn", 0.6234, 0.8444, 0.8218], ["O", 0.4278, 0.3615, 0.3466], ["O", 0.262, 0.0843, 0.1491], ["O", 0.1045, 0.3876, 0.0794], ["O", 0.2279, 0.7207, 0.8236], ["O", 0.9749, 0.2314, 0.5897], ["Ta", 0.2994, 0.1714, 0.7027], ["Zn", 0.0913, 0.8251, 0.0567], ["O", 0.1551, 0.6243, 0.6485], ["Ta", 0.8999, 0.0849, 0.5461], ["Ta", 0.9768, 0.0525, 0.9912], ["O", 0.8167, 0.7709, 0.6106], ["Zn", 0.9148, 0.4104, 0.6863], ["O", 0.0484, 0.4301, 0.5948], ["Ta", 0.2736, 0.0679, 0.9735], ["Zn", 0.5159, 0.6782, 0.5391], ["O", 0.0417, 0.6923, 0.969], ["O", 0.3965, 0.9657, 0.9811], ["Zn", 0.8424, 0.8151, 0.4484], ["O", 0.1436, 0.6372, 0.4017], ["Zn", 0.6806, 0.659, 0.9611], ["O", 0.1175, 0.4809, 0.8484], ["O", 0.3678, 0.5548, 0.7113], ["O", 0.8218, 0.042, 0.685], ["Zn", 0.3546, 0.0058, 0.2711], ["O", 0.2287, 0.3069, 0.7587], ["Zn", 0.7251, 0.6737, 0.2239], ["O", 0.2625, 0.2363, 0.9768], ["Zn", 0.804, 0.5304, 0.4367], ["O", 0.2337, 0.3995, 0.4954], ["Zn", 0.1031, 0.9455, 0.7377], ["Zn", 0.496, 0.5993, 0.7998], ["O", 0.4029, 0.2734, 0.5953], ["O", 0.5978, 0.0004, 0.2912], ["O", 0.5124, 0.1677, 0.0498], ["O", 0.2044, 0.1754, 0.5522], ["Zn", 0.7886, 0.2133, 0.1021], ["Zn", 0.4685, 0.4247, 0.6422], ["O", 0.0188, 0.7967, 0.7461], ["O", 0.0045, 0.3837, 0.367], ["O", 0.6879, 0.3397, 0.022], ["O", 0.5229, 0.4909, 0.4968], ["O", 0.6163, 0.9528, 0.9637], ["Zn", 0.5021, 0.837, 0.0301], ["Zn", 0.2192, 0.4649, 0.6885], ["O", 0.543, 0.8566, 0.4805], ["O", 0.8149, 0.3194, 0.7827], ["O", 0.6271, 0.2443, 0.2905], ["Zn", 0.7259, 0.4421, 0.1631], ["O", 0.1885, 0.9859, 0.3463], ["O", 0.8331, 0.1176, 0.9763], ["Ta", 0.6841, 0.1188, 0.373], ["Zn", 0.874, 0.8778, 0.7532], ["Ta", 0.6821, 0.3713, 0.8594], ["O", 0.0254, 0.9923, 0.5777], ["O", 0.7937, 0.5081, 0.5996], ["O", 0.9249, 0.6448, 0.4304], ["O", 0.743, 0.8151, 0.3059], ["O", 0.7023, 0.5221, 0.3162], ["O", 0.9328, 0.5859, 0.7529], ["Ta", 0.2994, 0.7373, 0.6667], ["Zn", 0.9156, 0.6375, 0.0406], ["Ta", 0.5709, 0.8383, 0.3028], ["Zn", 0.3091, 0.7273, 0.2506], ["O", 0.4043, 0.1417, 0.8298], ["O", 0.5935, 0.0846, 0.5127], ["O", 0.7716, 0.6009, 0.0822], ["Zn", 0.037, 0.5958, 0.541], ["O", 0.9712, 0.8487, 0.3229], ["O", 0.2154, 0.8693, 0.6221], ["O", 0.0344, 0.1215, 0.1446], ["O", 0.5381, 0.7142, 0.9114], ["O", 0.036, 0.2148, 0.9188], ["O", 0.7985, 0.2086, 0.4569], ["O", 0.6428, 0.1943, 0.8435], ["Ta", 0.5174, 0.5124, 0.3299], ["Ta", 0.1381, 0.3328, 0.9355], ["Ta", 0.5393, 0.0886, 0.915], ["Zn", 0.8586, 0.9426, 0.2335], ["O", 0.5559, 0.6761, 0.3649], ["O", 0.6148, 0.6507, 0.6753], ["O", 0.5761, 0.987, 0.744], ["O", 0.3729, 0.5799, 0.2923], ["O", 0.3867, 0.1229, 0.3763], ["O", 0.9399, 0.9119, 0.0819], ["O", 0.4124, 0.8552, 0.2515], ["Ta", 0.0851, 0.3062, 0.4863], ["Ta", 0.3416, 0.2615, 0.4363], ["O", 0.2125, 0.061, 0.7989], ["O", 0.4359, 0.8172, 0.6847], ["Ta", 0.0403, 0.7041, 0.3001], ["Zn", 0.8908, 0.2461, 0.3179], ["Zn", 0.1777, 0.9946, 0.5124], ["Zn", 0.5406, 0.2891, 0.1519], ["Zn", 0.2817, 0.5549, 0.4393], ["Zn", 0.0035, 0.4272, 0.198], ["O", 0.1449, 0.9746, 0.9942], ["O", 0.3721, 0.0417, 0.6089]]}, "run_times": ["r²SCAN and HSE06 on the channel's crystal in our DFT code (4 atoms): 11 s on 16 vCPUs (Intel Xeon).", "melt, quench and vibrations of the glass with PET-MAD, 6 runs (117 atoms): 2,397 to 2,559 s each on 4 vCPUs (AMD EPYC).", "r²SCAN relaxation of the glass in our DFT code, 6 runs (117 atoms): 251 to 1,018 s each on 16 vCPUs (AMD EPYC, Intel Xeon).", "levels of the glass in our DFT code, once with HSE06 and twice with dielectric-dependent PBE0, 6 runs (117 atoms): 317 to 947 s each on 16 vCPUs (AMD EPYC, Intel Xeon).", "melt and quench of the insulator on the channel with PET-MAD, 10 runs (294 atoms): 1,583 to 2,956 s each on 16 vCPUs (AMD EPYC).", "r²SCAN relaxation of the stack in our DFT code, 10 runs (384 atoms): 412 to 1,268 s each on 16 vCPUs (AMD EPYC, Intel Xeon)."]}